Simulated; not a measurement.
{"formula": "GdNi4Au", "space_group": "F-43m", "property": "relaxed structure and formation energy", "method": {"name": "r²SCAN", "program": "dft", "known_error": "On alloys and other crystals with few anions or none in our tests, it missed measured formation enthalpies by 0.05 eV per atom and volumes by 1.5% on average."}, "notes": ["A learned potential took the relaxation's first steps, and DFT finished it. No distortion of lower symmetry was looked for, except any that an order of spins or orbitals brings, so the crystal may be unstable against one.", "The values with spin–orbit coupling rest on a further run, with no atom moved and the spins started along c. All the others leave it out.", "The hull is built from a list of measured and predicted phases of these elements, in the same method. Most of those were relaxed by a learned potential and then loosely by DFT, which in a few left the potential's cell as it was.", "In our tests the cohesive energies of 22 transition metals missed by 0.4 eV per atom on average, and a compound carries its elements' errors in proportion.", "The states at the Fermi level are averaged over about 0.1 eV.", "The formation energy is relative to ferromagnetic hcp Gd, ferromagnetic fcc Ni and fcc Au.", "Our list of phases has no other structure of this formula, so none was compared.", "r²SCAN can give a metal moments that are too large, or that the real one lacks, and can choose the wrong order."], "values": {"formation_energy_eV_per_atom": -0.315, "energy_above_hull_meV_per_atom": 35, "cohesive_energy_eV_per_atom": 4.66, "band_gap_eV": 0.0, "states_at_fermi_level_per_eV_per_atom": 0.79, "unenhanced_sommerfeld_coefficient_mJ_per_K2_per_mol_of_atoms": 1.87, "density_g_per_cm3": 11.64, "volume_Å3_per_atom": 14.0, "magnetic_order": "ferrimagnetic", "kind_of_order_is_decided_in_this_method": true, "net_moment_μB_per_formula_unit": 5.58, "formation_energy_with_spin_orbit_eV_per_atom": -0.322, "band_gap_with_spin_orbit_eV": 0.0, "states_at_fermi_level_with_spin_orbit_per_eV_per_atom": 0.82, "dimensions_of_bonding": 3, "is_polar": false, "nearest_neighbours_Å": {"Ni–Ni": 2.44, "Gd–Ni": 2.88, "Ni–Au": 2.88}, "neighbours": {"Gd": "12 Ni at 2.88 Å and 4 Au at 3.01 Å", "Ni": "6 Ni (3 at 2.44 and 3 at 2.48 Å), 3 Au at 2.88 Å and 3 Gd at 2.88 Å [icosahedron]", "Au": "12 Ni at 2.88 Å and 4 Gd at 3.01 Å"}, "lowest_mixture_of_other_formulas": [{"formula": "GdNi5", "space_group": "P6/mmm", "share_of_atoms": 0.5, "formation_energy_eV_per_atom": -0.274, "structure_is_from": "the Materials Project"}, {"formula": "GdAu2", "space_group": "I4/mmm", "share_of_atoms": 0.25, "formation_energy_eV_per_atom": -0.852, "structure_is_from": "the Materials Project"}, {"formula": "Ni", "share_of_atoms": 0.25}], "energy_above_that_mixture_meV_per_atom": 35}, "structure": {"cell": {"a": 6.952}, "sites": [["Gd", "4a", 0, 0, 0], ["Ni", "16e", 0.6239, 0.6239, 0.6239], ["Au", "4c", 0.25, 0.25, 0.25]], "relaxed_in": "r²SCAN", "before_relaxation": {"source": "a calculated one from the Materials Project", "space_group": "F-43m", "cell": {"a": 7.023}, "sites": [["Gd", "4a", 0, 0, 0], ["Ni", "16e", 0.6249, 0.6249, 0.6249], ["Au", "4c", 0.25, 0.25, 0.25]]}}, "notes_on_the_results": {"notes": ["The relaxed crystal is itself among the listed phases, one from the Materials Project, and the Materials Project or the COD lists a sample in its space group."]}, "run_times": {"relaxation_and_ground_state": ["r²SCAN single point, 13 runs (spin-polarised): from 25 s to 2.9 min (both of those: 6 atoms, 7×7×7 k-mesh, light settings) on 4 vCPUs, summing to 20 min.", "r²SCAN single point, 2 runs (12 atoms, 216 k-points, spin-polarised, light settings): 1.8 to 2.5 min each on 16 vCPUs (AMD EPYC).", "r²SCAN relaxation (6 atoms, 432 k-points, spin-polarised, 5 steps): 2.3 min on 4 vCPUs (AMD EPYC).", "r²SCAN single point with band energies (6 atoms, 1,024 k-points, bands at 108 k-points, spin-polarised): 99 s on 4 vCPUs (Intel Xeon).", "r²SCAN single point with density of states (6 atoms, 6×6×6 k-mesh, 12×12×12 k-mesh for the density of states, spin-polarised): 47 s on 4 vCPUs (Intel Xeon).", "r²SCAN+SOC single point with density of states (6 atoms, 6×6×6 k-mesh, 12×12×12 k-mesh for the density of states): 98 s on 16 vCPUs (Intel Xeon).", "Together these used 3.2 vCPU-hours."]}}